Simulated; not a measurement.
{"formula": "ZnSiSb2", "space_group": "I-42d", "property": "self-trapping of a carrier as a small polaron", "of": {"carrier": "hole"}, "method": {"name": "r²SCAN+rVV10 supercell at one k-point, searched from several distortions in PBEsol, with the carrier's self-interaction avoided by taking its energy from an orbital of the distorted, neutral cell and its forces from a run with a twentieth of it", "program": "VASP 6.6.1, with our DFT code for the permittivities", "known_error": "In 34 cases in oxides and halides, of which only three were free holes, it agreed with measurement on whether a carrier traps itself."}, "notes": ["The values leave out spin–orbit coupling.", "The remaining notes are on the crystal's structure and ground state.", "Without spin–orbit coupling, a narrow gap in r²SCAN+rVV10 of a compound of Sb, Te, Hg or Tl can be too wide as well as too narrow.", "With spin–orbit coupling a gap in r²SCAN+rVV10 is usually too narrow, so it needn't be nearer the real one than the gap without."], "caution": "Some of these results are doubtful; see the notes after them.", "values": {"trapping_energy_eV": 0.0}, "structure": {"cell": {"a": 6.038, "c": 11.898}, "sites": [["Zn", "4a", 0, 0, 0], ["Si", "4b", 0, 0, 0.5], ["Sb", "8d", 0.2541, 0.25, 0.125]], "relaxed_in": "r²SCAN+rVV10", "starting_structure": "a calculated one from the Alexandria database"}, "ground_state": {"method": "r²SCAN+rVV10", "program": "our DFT code", "energy_above_hull_meV_per_atom": 40, "magnetic_order": "none"}, "notes_on_the_results": {"notes": ["The supercell has 48 atoms, and its images lie 11.2 Å apart. In that cell, at one mean-value k-point, away from Γ, VASP relaxed one starting distortion with PBEsol, in which it never bound the hole, and then that one with r²SCAN+rVV10. In r²SCAN+rVV10, at that k-point, the undistorted cell's highest filled orbital is 69% on Sb, 19% on Zn and 12% on Si, counting only what lies within spheres about the atoms.", "No self-trapped hole was found. From the likeliest starting structure it spread too far to count as localised in both functionals, even when the forces that it exerts on the atoms were artificially increased. So the trapping energy is given as 0. A large polaron, wider than the cell, isn't ruled out.", "A starting distortion around a single atom was calculated for Sb, and for no other element. The valence-band top is mixed with Zn's 3d levels, which r²SCAN+rVV10 puts too high. That favours a free hole, so a hole that would trap itself may have been missed."]}, "run_times": {"this_property": ["Our DFT code, r²SCAN single point, 2 runs (8 atoms): 7 s (75 k-points) and 12 s (200 k-points) on 4 vCPUs (AMD EPYC).", "Our DFT code, r²SCAN single point with band energies, 2 runs (8 atoms, 5×5×5 k-mesh): 12 s (bands at 24 k-points) and 17 s (bands at 70 k-points) on 4 vCPUs (AMD EPYC).", "Our DFT code, r²SCAN DFPT Γ-point phonons, permittivity and Born charges with their ground state (8 atoms, 5×5×5 k-mesh, 9×9×9 k-mesh for the density and further k-points of its own for the field's response): 2.8 min on 16 vCPUs (Intel Xeon)."]}}